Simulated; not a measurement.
{"formula": "Cr2VI6", "space_group": "C2/m", "property": "relaxed structure and formation energy", "method": {"name": "r²SCAN+U+rVV10 (U = 1 eV on Cr and 1 eV on V)", "program": "our DFT code", "known_error": "On oxides and halides with a U in our tests, it missed measured formation enthalpies by 0.03 eV per atom and volumes by 2% on average. Its competing phases and elements may have used any of our builds. Put on one zero, their energies agreed within 0.13 meV per atom in nine of ten, but about one magnetic run in fifty ended in another state."}, "notes": ["The values with spin–orbit coupling rest on a further run, with no atom moved and the spins started along c. All the others leave it out. In our tests on six compounds, our DFT code and VASP differed by 0.01 eV per atom on average in the coupling's effect on the formation energy.", "The hull is built from a list of measured and predicted phases of these elements, in the same method. Most of those were relaxed by a learned potential and then loosely by DFT, which in a few left the potential's cell as it was.", "The energies of the metals with a U, and of O₂, F₂ and Cl₂, each have a shift that is fitted to measured formation enthalpies.", "A label such as I1 counts that element's sites, in the structure's order.", "The formation energy is relative to Cr's fitted energy, V's fitted energy and solid I₂.", "Our list of phases has no other structure of this formula, so none was compared.", "In our tests on five chlorides and bromides, the gap in r²SCAN with a U was up to 1.5 eV too narrow.", "r²SCAN+U+rVV10 can choose the wrong magnetic order, or give one to a crystal that really has none."], "caution": "Some of these results are doubtful; see the notes after them.", "structure": {"cell": {"a": 18.813, "b": 4.008, "c": 8.172, "beta": 103.06}, "sites": [["Cr", "4i", 0.3384, 0, 0.6594], ["V", "2a", 0, 0, 0], ["I", "4i", 0.1588, 0, 0.0993], ["I", "4i", 0.1655, 0, 0.5774], ["I", "4i", 0.5054, 0, 0.7584]], "relaxed_in": "r²SCAN+U+rVV10 (U = 1 eV on Cr and 1 eV on V)", "before_relaxation": {"source": "a calculated one from the Alexandria database", "space_group": "C2/m", "cell": {"a": 19.372, "b": 4.06, "c": 8.614, "beta": 107.44}, "sites": [["Cr", "4i", 0.3345, 0, 0.6593], ["V", "2a", 0, 0, 0], ["I", "4i", 0.1531, 0, 0.1032], ["I", "4i", 0.1724, 0, 0.5718], ["I", "4i", 0.4973, 0, 0.7711]]}}, "values": {"formation_energy_eV_per_atom": -0.623, "energy_above_hull_meV_per_atom": 15, "band_gap_eV": 0.43, "gap_is_direct": false, "least_direct_gap_eV": 0.67, "density_g_per_cm3": 5.07, "volume_Å3_per_atom": 33.34, "magnetic_order": "ferromagnetic", "kind_of_order_is_decided_in_this_method": false, "net_moment_μB_per_formula_unit": 11.0, "formation_energy_with_spin_orbit_eV_per_atom": -0.605, "band_gap_with_spin_orbit_eV": 0.43, "dimensions_of_bonding": 2, "is_polar": false, "nearest_neighbours_Å": {"Cr–I": 2.78, "V–I": 2.83}, "neighbours": {"Cr": "6 I at 2.78 to 3.17 Å [CrI₆ octahedron, uneven bonds]", "V": "6 I (4 at 2.83 and 2 at 2.91 Å) [VI₆ octahedron]", "I1": "2 Cr at 2.80 Å and 1 V at 2.91 Å", "I2": "3 Cr (2 at 2.78 and 1 at 3.17 Å, the nearest two 92° apart)", "I3": "2 V at 2.83 Å and 1 Cr at 3.06 Å"}, "lowest_mixture_of_other_formulas": [{"formula": "CrI2", "space_group": "C2/m", "share_of_atoms": 0.667, "formation_energy_eV_per_atom": -0.569, "structure_is_from": "the Materials Project"}, {"formula": "VI2", "space_group": "P-3m1", "share_of_atoms": 0.333, "formation_energy_eV_per_atom": -0.774, "structure_is_from": "the Materials Project"}], "energy_above_that_mixture_meV_per_atom": 15}, "notes_on_the_results": {"notes": ["DFT reaches this structure both by itself and after a learned potential has taken the relaxation's first steps. No distortion of lower symmetry was looked for, except any that an order of spins or orbitals brings, so the crystal may be unstable against one.", "Through its 6 I, Cr shares edges with 4 Cr and 2 V. Through its 6 I, V shares edges with 4 Cr and 2 V.", "The strongest bonds, judged by their lengths, form layers, and the shortest contact between those is I–I at 4.16 Å.", "The magnetic order is undecided, since the lowest states are too close to rank with confidence.", "The gap depends on the order: in r²SCAN+U+rVV10 and on the same k-points, another state, with opposed spins and no net moment, has a gap that is 0.18 eV wider.", "Occupations of the d shells' natural orbitals, out of 1 for each spin, with U = 1 eV on Cr and 1 eV on V: Cr, majority 0.99 × 4, 0.40 and minority 0.17, 0.09, 0.04, 0.03 × 2; V, majority 0.99, 0.98 × 2, 0.22, 0.19 and minority 0.15, 0.12, 0.03 × 3.", "The electrons with a U may settle in several states, and this is the lowest that a search found in this cell.", "The band gap is indirect, from a point near k = (0.86, 0, −0.4) to a point near k = (0.18, 0.23, −0.49). Both edges of the gap belong to the majority spin. The least direct gap within one spin lies at a point near k = (1.04, 0.19, −0.48). Here k is in the reciprocal axes of the conventional cell."]}, "run_times": {"relaxation_and_ground_state": ["The learned potential PET-OMat, first guess at the structure, which DFT may not use (9 atoms): 10 s on 4 vCPUs (Intel Xeon).", "Our DFT code, r²SCAN+U+rVV10 single point, 6 runs (9 atoms, spin-polarised): from 18 s (25 k-points, light settings) to 31 s (36 k-points) on 4 vCPUs (Intel Xeon), summing to 2.5 min.", "Our DFT code, r²SCAN+U+rVV10 single point, 25 runs (spin-polarised): from 10 s (9 atoms, 80 k-points, light settings) to 2.2 min (36 atoms, 36 k-points, light settings) on 16 vCPUs, summing to 9.8 min.", "Our DFT code, r²SCAN+U+rVV10 search for the lowest filling of the orbitals, 3 runs (9 atoms, 10 k-points, spin-polarised, light settings): 32 s to 1.9 min each on 4 vCPUs (Intel Xeon), summing to 3.1 min.", "Our DFT code, r²SCAN+U+rVV10 relaxation, 11 runs (spin-polarised): from 9 s (9 atoms, 36 k-points, 2 steps) to 7.7 min (36 atoms, 3×3×3 k-mesh, 7 steps) on 16 vCPUs, summing to 22 min.", "Our DFT code, r²SCAN+U+rVV10 single point with band energies, 4 runs (9 atoms, spin-polarised): from 21 s (36 k-points, bands at 20 k-points) to 50 s (240 k-points, bands at 138 k-points) on 16 vCPUs (Intel Xeon), summing to 2.3 min.", "Our DFT code, r²SCAN+U+rVV10+SOC single point with band energies (9 atoms, 36 k-points, bands at 20 k-points): 35 s on 16 vCPUs (Intel Xeon).", "Together these used 9.6 vCPU-hours."]}}